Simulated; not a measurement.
{"series": "Loss of Cp from MCp(C2H4)2 as a radical, in the gas", "what_changes": "the central atom, M", "about": "These values are gathered from the members' own records, and the series may have further members that aren't given here. A pair of members is compared in the methods that have both. The methods disagree on it if two put it in opposite orders, each by more than any stated margin, and it's otherwise too close to tell if one is within that margin. Signs are counted likewise. A percentage is null where the mean size is within the margin. Agreement between methods doesn't show that they're right.", "quantities": [{"quantity": "the reaction's enthalpy at 298 K, in kJ/mol", "methods_and_checks": ["Single points, in Gaussian bases, on PBE0-D3(BJ) structures, with shared vibrational and spin–orbit terms. CCSD(T) is in a triple-zeta basis, with MP2's correction to quadruple zeta. A member may never have been made. The check that follows covers only the members that are marked as within it. On 30 measured transition metals' bond enthalpies (nearly all to F, Cl or methyl, and none of them to Zr or Hf), ωB97M-V is off by a mean of 18 kJ/mol (4.8%), and passes the marks that were set beforehand."], "members": [{"member": "CoCp(C2H4)2", "note": "ωB97M-V's reaction energy is 73 kJ/mol below CCSD(T)'s 368 (both electronic), so the main value is unsure. In ωB97M-V, Co(C2H4)2 is a mixture of spins (⟨S²⟩ is 0.91, against 0.75 for a pure doublet), and its energy isn't corrected for that. CCSD(T) is unsure for CoCp(C2H4)2, whose T1 diagnostic is 0.042. The DFT code warned of Co(C2H4)2 in CCSD(T) (failed full ci check), so that method's value is less sure. Its own record has more doubts.", "ωB97M-V": 272.9, "PBE0-D3(BJ)": 265.1, "r²SCAN-D4": 293.8, "ωB97M(2)": 410.3, "CCSD(T)": 345.7}, {"member": "RhCp(C2H4)2", "note": "ωB97M-V's reaction energy is 40 kJ/mol below CCSD(T)'s 389 (both electronic), so the main value is unsure. Its own record has more doubts.", "ωB97M-V": 328.4, "PBE0-D3(BJ)": 330.2, "r²SCAN-D4": 336.0, "ωB97M(2)": 386.3, "CCSD(T)": 368.4}, {"member": "IrCp(C2H4)2", "note": "The reaction energy by ωB97M(2) lies 47 kJ/mol outside the range of ωB97M-V, PBE0-D3(BJ) and r²SCAN-D4. Either side may be wrong, as where one determinant describes a species badly.", "ωB97M-V": 352.7, "PBE0-D3(BJ)": 353.3, "r²SCAN-D4": 336.0, "ωB97M(2)": 399.8, "CCSD(T)": 371.5}], "agreement": {"margin": 4.0, "all methods": {"on_each_member's_sign": {"agree": 3, "disagree": 0}, "on_each_pair's_order": {"agree": 0, "disagree": 2, "too_close_to_tell": 1}}, "PBE0-D3(BJ) against ωB97M-V": {"on_each_member's_sign": {"agree": 3, "disagree": 0}, "on_each_pair's_order": {"agree": 3, "disagree": 0}, "mean_difference": -1.8, "mean_absolute_difference_as_percent_of_the_mean_size": 1.1, "mean_absolute_difference_in_changes_between_members_as_percent_of_their_mean_size": 12.0}, "r²SCAN-D4 against ωB97M-V": {"on_each_member's_sign": {"agree": 3, "disagree": 0}, "on_each_pair's_order": {"agree": 2, "disagree": 0, "too_close_to_tell": 1}, "mean_difference": 3.93, "mean_absolute_difference_as_percent_of_the_mean_size": 4.7, "mean_absolute_difference_in_changes_between_members_as_percent_of_their_mean_size": 47.1}, "ωB97M(2) against ωB97M-V": {"on_each_member's_sign": {"agree": 3, "disagree": 0}, "on_each_pair's_order": {"agree": 1, "disagree": 2}, "mean_difference": 80.8, "mean_absolute_difference_as_percent_of_the_mean_size": 25.4, "mean_absolute_difference_in_changes_between_members_as_percent_of_their_mean_size": 113.2}, "CCSD(T) against ωB97M-V": {"on_each_member's_sign": {"agree": 3, "disagree": 0}, "on_each_pair's_order": {"agree": 2, "disagree": 0, "too_close_to_tell": 1}, "mean_difference": 43.9, "mean_absolute_difference_as_percent_of_the_mean_size": 13.8, "mean_absolute_difference_in_changes_between_members_as_percent_of_their_mean_size": 67.7}}}]}